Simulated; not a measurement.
{"formula": "Zr2MnRu", "space_group": "P4/mmm", "property": "electric field gradients and quadrupole couplings", "method": {"name": "r²SCAN", "program": "dft", "known_error": "In our tests on 74 crystals, none a known magnet or with a U, 83 quadrupole couplings lay typically 10% from the measured ones, but small ones can be far off, and in four salts with nearly degenerate d orbitals Fe's Mössbauer splittings were mostly 1.6 to 3 times too large."}, "notes": ["The gradients are for atoms at rest. Vzz is the tensor's principal value of largest size. A coupling is the size of eQVzz/h, for the isotope's tabulated quadrupole moment Q (Stone, IAEA, INDC(NDS)-0833, 2021).", "The gradients are those of the magnetic state, whose order, uneven filling of the orbitals or slight distortion can give a site a gradient or an asymmetry that the structure's symmetry forbids. Where it makes a site's atoms differ, the largest is given. An NQR line leaves out the hyperfine field of that order, which would split it.", "The remaining notes are on the crystal's structure and ground state.", "r²SCAN can give a metal moments that are too large, or that the real one lacks, and can choose the wrong order."], "caution": "Some of these results are doubtful; see the notes after them.", "structure": {"cell": {"a": 4.652, "c": 3.253}, "sites": [["Zr", "2e", 0, 0.5, 0.5], ["Mn", "1a", 0, 0, 0], ["Ru", "1c", 0.5, 0.5, 0]], "relaxed_in": "r²SCAN", "starting_structure": "a calculated one from the Alexandria database"}, "values": {"sites": {"Zr": {"Vzz_1e21_V_per_m2": -5.08, "asymmetry": 0.39, "isotope": "91Zr", "quadrupole_coupling_size_MHz": 21.6, "highest_NQR_line_MHz": 6.3}, "Mn": {"Vzz_1e21_V_per_m2": -0.65, "asymmetry": 0.0, "Vzz_axis": "along c", "isotope": "55Mn", "quadrupole_coupling_size_MHz": 5.19, "highest_NQR_line_MHz": 1.56}, "Ru": {"Vzz_1e21_V_per_m2": -2.2, "asymmetry": 0.0, "isotope": "101Ru", "quadrupole_coupling_size_MHz": 24.5, "highest_NQR_line_MHz": 7.35}}}, "ground_state": {"method": "r²SCAN", "program": "dft", "energy_above_hull_meV_per_atom": 90, "magnetic_order": "antiferromagnetic"}, "notes_on_the_results": {"notes": ["By Löwdin's projections, Mn's d orbitals hold 5.73 electrons, and dxy + dx²−y² − (dxz + dyz)/2 − dz² is −0.06, with z along the axis of Vzz. These counts move charge from anions to cations, so they compare only between sites with like neighbours, and to about 0.03 electron. A positive imbalance makes Vzz more positive, but uneven p orbitals, which aren't counted, often outweigh it.", "At Zr and Ru, a coarser mesh of k-points may change the gradient by up to a quarter, or by 0.04 × 10²¹ V/m² where it is small."]}, "run_times": {"this_property": ["r²SCAN single point with electric field gradients, 2 runs (8 atoms, spin-polarised): 10 s (1,274 k-points) and 47 s (2,754 k-points) on 16 vCPUs.", "r²SCAN single point (8 atoms, 648 k-points, spin-polarised): 51 s on 4 vCPUs (Intel Xeon).", "Together these used 19 vCPU-minutes."]}}